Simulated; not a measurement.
{"formula": "Sr2CaZn", "space_group": "P4mm", "property": "electric field gradients and quadrupole couplings", "method": {"name": "r²SCAN", "program": "dft", "known_error": "In our tests on 74 crystals, 83 quadrupole couplings of various elements lay typically 10% from the measured ones, and within 25% four times in five, though small ones can be far off."}, "notes": ["The gradients are for atoms at rest. Vzz is the tensor's principal value of largest size. A coupling is the size of eQVzz/h, for the isotope's tabulated quadrupole moment Q (Stone, IAEA, INDC(NDS)-0833, 2021). A site's number counts its element's sites in the structure's order."], "caution": "Some of these results are doubtful; see the notes after them.", "structure": {"cell": {"a": 3.914, "c": 10.143}, "sites": [["Sr", "1a", 0, 0, 0], ["Sr", "1b", 0.5, 0.5, 0.3389], ["Ca", "1a", 0, 0, 0.6462], ["Zn", "1b", 0.5, 0.5, 0.8058]], "relaxed_in": "r²SCAN", "starting_structure": "a calculated one from the Alexandria database"}, "values": {"sites": {"Sr1": {"Vzz_1e21_V_per_m2": -0.97, "asymmetry": 0.0, "isotope": "87Sr", "quadrupole_coupling_size_MHz": 7.17, "highest_NQR_line_MHz": 1.2}, "Sr2": {"Vzz_1e21_V_per_m2": -2.61, "asymmetry": 0.0, "isotope": "87Sr", "quadrupole_coupling_size_MHz": 19.3, "highest_NQR_line_MHz": 3.21}, "Ca": {"Vzz_1e21_V_per_m2": 1.05, "asymmetry": 0.0, "isotope": "43Ca", "quadrupole_coupling_size_MHz": 1.04, "highest_NQR_line_MHz": 0.222}, "Zn": {"Vzz_1e21_V_per_m2": 0.36, "asymmetry": 0.0, "Vzz_axis": "along c", "isotope": "67Zn", "quadrupole_coupling_size_MHz": 1.05, "highest_NQR_line_MHz": 0.316}}}, "ground_state": {"method": "r²SCAN", "program": "dft", "energy_above_hull_meV_per_atom": 42, "magnetic_order": "none"}, "notes_on_the_results": {"notes": ["At Sr1, Sr2 and Ca, a coarser mesh of k-points may change the gradient by up to a quarter, or by 0.04 × 10²¹ V/m² where it is small."]}, "run_times": {"this_property": ["r²SCAN single point with electric field gradients (4 atoms, 6,400 k-points): 17 s on 16 vCPUs (AMD EPYC).", "r²SCAN single point with electric field gradients (4 atoms, 2,560 k-points): 31 s on 4 vCPUs (AMD EPYC).", "Together these used 6.6 vCPU-minutes."]}}